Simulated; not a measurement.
{"formula": "VN", "space_group": "Fm-3m", "property": "magnetic ordering temperature, exchange couplings and magnons", "method": {"name": "r²SCAN linear response, with a classical Monte Carlo", "program": "The DFT code and UppASD 6.0.2"}, "notes": ["The spins are turned slightly, with all the electrons free to relax, and the energy is mapped on E = −Σ J e·e over pairs of unit vectors, so a positive J favours parallel spins.", "The model leaves out anisotropy, which can hold a collinear order against a small gain.", "The Curie–Weiss temperature is much rougher than an ordering temperature, and can have the wrong sign where couplings compete.", "A coupling's neighbours are the number of such pairs that an atom of its first site has, on average.", "The remaining notes are on the crystal's structure and ground state.", "A real form can lie above another if it is made at high pressure or temperature. DFT can also misrank two forms, as r²SCAN puts rutile above anatase, and hcp Co above bcc.", "r²SCAN can give a metal moments that are too large, or that the real one lacks, and can choose the wrong order."], "caution": "Some of these results are doubtful; see the notes after them.", "values": {"neel_temperature_K": null, "mean_field_temperature_K": null, "curie_weiss_temperature_K": -594, "model_keeps_the_order": false, "magnon_bandwidth_meV": null, "mean_spins_with_what_they_induce_μB": {"V": 1.27}, "chief_couplings": [{"pair": "V–V", "distance_Å": 2.93, "neighbours": 8, "spins": "opposed", "J_meV": -13.4}, {"pair": "V–V", "distance_Å": 2.93, "neighbours": 4, "spins": "parallel", "J_meV": -8.0}, {"pair": "V–V", "distance_Å": 4.15, "neighbours": 4, "spins": "parallel", "J_meV": -12.8}, {"pair": "V–V", "distance_Å": 4.15, "neighbours": 2, "spins": "parallel", "J_meV": 1.3}, {"pair": "V–V", "distance_Å": 5.08, "neighbours": 24, "spins": "67% opposed", "J_meV": -1.0}, {"pair": "V–V", "distance_Å": 5.87, "neighbours": 4, "spins": "parallel", "J_meV": 3.1}, {"pair": "V–V", "distance_Å": 5.87, "neighbours": 8, "spins": "parallel", "J_meV": 1.2}, {"pair": "V–V", "distance_Å": 6.56, "neighbours": 8, "spins": "parallel", "J_meV": 3.5}, {"pair": "V–V", "distance_Å": 6.56, "neighbours": 16, "spins": "opposed", "J_meV": 0.0}, {"pair": "V–V", "distance_Å": 8.3, "neighbours": 6, "spins": "parallel", "J_meV": -1.1}, {"pair": "V–V", "distance_Å": 10.58, "neighbours": 8, "spins": "parallel", "J_meV": -1.8}, {"pair": "V–V", "distance_Å": 10.58, "neighbours": 8, "spins": "opposed", "J_meV": 0.8}, {"pair": "V–V", "distance_Å": 10.58, "neighbours": 56, "spins": "71% opposed", "J_meV": 0.0}]}, "structure": {"cell": {"a": 4.148}, "sites": [["V", "4a", 0, 0, 0], ["N", "4b", 0.5, 0.5, 0.5]], "relaxed_in": "r²SCAN", "starting_structure": "a measured one from the Crystallography Open Database"}, "ground_state": {"method": "r²SCAN", "program": "dft", "energy_above_hull_meV_per_atom": 132, "magnetic_order": "antiferromagnetic"}, "notes_on_the_results": {"notes": ["In this calculation it is a metal.", "All of one atom's couplings add up to: V +53.4 meV. In such a sum each counts as positive where it favours this order. The model fades them out between 12 and 24 Å, and each sum is of the faded ones, though the chief couplings are given whole. Pairs that the crystal's symmetry relates have different couplings in this order, which no Heisenberg model on a rigid lattice would give. One cause may be that the order strains the cell, so that the pairs' lengths differ from those listed by up to 0.21 Å. The couplings are therefore averaged, and then add up to: V +9.06 meV. In the model, parallel spins lie 81 meV per spin above this order, with the structure held.", "Cooled in UppASD, the model ends in another collinear order, 33 meV per spin below this order. That gain is 87.8% of the cooled state's energy. In that state the V–V pairs at 2.93 Å that are opposed in this order have a mean cosine of 0.00, and the V–V pairs at 4.15 Å that are parallel in this order have a mean cosine of −1.00. That is for the averaged couplings. With those that were calculated, a small turn lowers this order's energy markedly, so a canted state or another order may lie lower.", "In a classical Monte Carlo (UppASD) the cooled state orders at 204 K, against 287 K in mean field. Since that state isn't the collinear order that was calculated, neither of its temperatures is given as a value. Couplings from small turns may not hold so far from the calculated order, so they suggest only that turning some spins would lower it.", "The response is on a k-mesh of 2,744 points, with a smearing of 0.1 eV.", "A metal's distant couplings converge slowly. In our test on 142 metals of up to 16 atoms, by the force theorem, a k-mesh 1.5 times as fine, with the couplings faded out by 36 Å, changed the mean-field temperature by a median 1%. It changed those stiffnesses and magnon speeds that we would give as values by a median 3%, and one in ten by over 14%, and it reversed the order's stability against small turns in 9 of the metals.", "The remaining notes are on the crystal's structure and ground state.", "The crystal lies 132 meV per atom above another structure of this formula, one from the Materials Project in space group P-6m2.", "In its magnetic order, a distortion strains the crystal by up to 2.0%, which is averaged out in the structure that is given."]}, "run_times": {"this_property": ["r²SCAN single point (4 atoms, 392 k-points, spin-polarised, light settings): 4 s on 4 vCPUs (Intel Xeon).", "r²SCAN single point with exchange couplings (4 atoms, 2,744 k-points, spin-polarised): 15 min on 4 vCPUs (Intel Xeon).", "UppASD, classical Heisenberg Monte Carlo temperature scan with the model's ground state (2 spins and 3,230 couplings per cell, supercells of some thousands of spins): 14 min on 4 vCPUs (AMD EPYC).", "Together these used 1.9 vCPU-hours."]}}